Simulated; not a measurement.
{"formula": "Hf4GaAlC2", "space_group": "P-6m2", "property": "orbital make-up of the electronic states", "method": {"name": "r²SCAN, with Löwdin's projections of the states", "program": "our DFT code", "known_error": "In our tests on 61 crystals, our DFT code and VASP agreed within 0.05 eV on a centre and 1 point on a share nine times in ten, but another choice of orbitals often changes a share by 10 to 60% of itself, and typically moves a centre by 0.1 eV, or by 0.3 for an early metal's d and 0.7 for a metal's p."}, "notes": ["Our DFT code projects the states on free atoms' orbitals, made orthogonal by Löwdin's method, and our own script averages over energy, so counts and shares are approximate.", "A shell's centre is the mean energy of the middle 80% of its filled states, over all its element's atoms, and its marks are the means around their 10% and 90% points. Its count includes its share of the bonds, so a formally empty shell has one too.", "Energies are from the Fermi level, and states are counted down to −17 eV. A shell may have gaps between its marks, so its centre is a mean and needn't be a level. Weight in a distant band can pull a mark far out, and the centre too.", "Densities of states are of both spins, and are converged to about 5%, except beside narrow peaks and in dips. Those at the Fermi level are averaged over about 0.1 eV, so beside a steep edge they take in its tail.", "The rest of the states lies in shells that aren't named, such as most elements' outer s, or in no orbital, as between the atoms. Most metals' empty p shells aren't projected on, so their neighbours' counts and shares take in part of that weight.", "These states are calculated without spin–orbit coupling, which would split Hf 5d."], "structure": {"cell": {"a": 3.272, "c": 14.127}, "sites": [["Hf", "2g", 0, 0, 0.3352], ["Hf", "2h", "1/3", "2/3", 0.1586], ["Ga", "1a", 0, 0, 0], ["Al", "1d", "1/3", "2/3", 0.5], ["C", "2i", "2/3", "1/3", 0.2464]], "relaxed_in": "r²SCAN", "starting_structure": "a calculated one, made by putting other elements into a structure from the Materials Project or the Crystallography Open Database and relaxing it with the learned potential PET-OMat"}, "values": {"filled_shells": {"Hf 5d": {"electrons_per_atom": 2.9, "centre_eV": -2.72, "lower_mark_eV": null, "upper_mark_eV": -0.6}, "Ga 4s": {"electrons_per_atom": 1.2, "centre_eV": -5.89, "lower_mark_eV": -8.2, "upper_mark_eV": -2.8}, "Ga 4p": {"electrons_per_atom": 2.2, "centre_eV": -2.19, "lower_mark_eV": -6.5, "upper_mark_eV": -0.7}, "Al 3p": {"electrons_per_atom": 2.3, "centre_eV": -2.24, "lower_mark_eV": -5.9, "upper_mark_eV": -0.7}, "C 2p": {"electrons_per_atom": 3.3, "centre_eV": -3.48, "lower_mark_eV": -5.2, "upper_mark_eV": -2.2}}, "states_at_the_fermi_level_per_eV_per_atom": 0.27, "mean_states_per_eV_per_atom_in_ranges_from_the_fermi_level": {"−1.5 to 0 eV": 0.59, "−0.3 to 0 eV": 0.29, "0 to 0.3 eV": 0.26, "0 to 1.5 eV": 0.29}, "shares_at_the_fermi_level_percent": {"Hf 5d": 78, "Ga 4p": 6, "Al 3p": 6, "C 2p": 3, "Ga 4s": 1, "the rest": 5}, "states_at_the_fermi_level_per_eV_per_atom_of_its_element": {"Hf 5d": 0.42, "Ga 4s": 0.024, "Ga 4p": 0.14, "Al 3p": 0.13, "C 2p": 0.035}}, "ground_state": {"method": "r²SCAN", "program": "our DFT code", "energy_above_hull_meV_per_atom": 27, "magnetic_order": "none"}, "notes_on_the_results": {"notes": ["Part of Hf 5d lies far down, among the s bands, which pull its lower mark down to −7.8 eV, so that isn't given as a value.", "Within 1.5 eV of the Fermi level the density of states, per eV and atom and averaged over about 0.1 eV, is highest (0.95) at −1.35 eV. It stays above half of that from −1.78 to −0.63 eV, which reaches beyond those 1.5 eV. Within 1.5 eV of the Fermi level it is lowest (0.25) at +0.75 eV."]}, "run_times": {"this_property": ["Our DFT code, r²SCAN single point with density of states (8 atoms, 432 k-points, 2,645-point k-mesh for the density of states): 77 s on 4 vCPUs (AMD EPYC)."]}}